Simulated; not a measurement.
{"formula": "MgBeSe2", "space_group": "I-42d", "property": "point defect", "of": {"defect": "Mg on Be's site"}, "method": {"name": "HSE06 supercell at one k-point, with the atoms held where r²SCAN left them after a search in PBEsol, and corrected for its size", "program": "VASP 6.6.1, with our DFT code for the band gap and the permittivities, and pydefect 0.10.1 for the correction"}, "notes": ["Charges from +2 to −2 were calculated, in a supercell of 48 atoms whose images lie 10.4 Å apart. There, at one mean-value k-point, away from Γ, VASP relaxed 18 defect structures with PBEsol, and then, with r²SCAN, the best at each charge that the defect held. A relaxation stops, often at its first step in the second functional, once it is predicted to gain under 4 meV more in the first or 8 meV in the second, and that gain is counted. One that runs out of steps may have up to 50 meV left. The size correction (after Kumagai and Oba) uses a static permittivity of 7.5 to 7.7 by axis.", "VASP then ran HSE06 on one of the defect's structures and on the perfect cell, with the atoms held. Those are the states that were stable in r²SCAN or might become so, and the hybrid hasn't tested any other charge. The valence-band top is the perfect cell's highest level, moved by r²SCAN's step from its k-point to the true top, and the gap of 3.6 eV is HSE06's by our DFT code.", "An electron that might trap itself beside it wasn't sought. Only the nearest neighbours are listed, so longer bonds may be left out.", "The remaining notes are on the crystal's structure and ground state.", "The gap in r²SCAN is typically 20 to 30% too narrow, by our tests."], "caution": "Some of these results are doubtful; see the notes after them.", "structure": {"cell": {"a": 5.644, "c": 10.715}, "sites": [["Mg", "4a", 0, 0, 0], ["Be", "4b", 0, 0, 0.5], ["Se", "8d", 0.2962, 0.25, 0.125]], "relaxed_in": "r²SCAN", "starting_structure": "a calculated one from the Alexandria database"}, "values": {"host_band_gap_eV": 3.65, "stable_charges": [0], "transition_levels": []}, "ground_state": {"method": "r²SCAN", "program": "our DFT code", "energy_above_hull_meV_per_atom": 44, "magnetic_order": "none"}, "notes_on_the_results": {"notes": ["The defect is neutral at every Fermi level, with no level found in the gap. No positive state was found to be stable in the gap. No negative state was found to be stable in the gap.", "Counting from the valence-band top, the study from r²SCAN's energies, in the same gap, has no level in the gap.", "At a charge of 0, it has 4 Se at 2.49 Å, where Be had 4 Se at 2.26 Å.", "HSE06 often makes so wide a gap too narrow, by a few tenths of an eV or, in the widest, by over 2 eV, so levels may lie further from one edge or both than is given, and one just inside the true gap may be missed."], "on_the_method": {"known_error": "This sort of defect wasn't checked systematically, but donors' levels deeper than 0.1 eV were 0.3 eV from measured ones on average, and anion vacancies' 0.5 eV."}}, "run_times": {"this_property": ["Our DFT code, r²SCAN single point (8 atoms, 75 k-points): 3 s on 4 vCPUs (Intel Xeon 6975P-C).", "Our DFT code, HSE06 single point with band energies (8 atoms, 32 k-points, bands at 1 k-point): 23 s on 16 vCPUs (AMD EPYC).", "Our DFT code, r²SCAN single point with band energies (8 atoms, 5×5×5 k-mesh, bands at 4 k-points): 10 s on 4 vCPUs (AMD EPYC).", "Our DFT code, r²SCAN DFPT Γ-point phonons, permittivity and Born charges with their ground state (8 atoms, 75 k-points, further k-points of its own for the field's response): 20 s on 16 vCPUs (AMD EPYC).", "pydefect, finite-size charge corrections, 19 runs: 2 to 4 s each on 4 vCPUs (AMD EPYC), summing to 59 s.", "Its runs, timed or not, include those on the perfect crystal, and the semilocal search for the defect's structures."]}}